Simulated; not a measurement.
{"formula": "Y3SbAs2", "space_group": "P-3m1", "property": "optical response and colour of a metal", "method": {"name": "r²SCAN+rVV10", "program": "dft", "known_error": "In our tests on 21 metals, its reflectance near 633 nm missed the measured one by 4 percentage points in the median, but by 19 to 28 in copper, TiN and AuAl₂, and in an earlier test by 38 in VN."}, "notes": ["The spectrum is that of independent particles, without local fields or spin–orbit coupling. The free electrons' damping isn't calculated, but taken as 0.1 eV. The transitions between bands are smeared by 0.1 eV, and their lifetimes, which would smooth peaks and dips, are left out.", "A reflectance is a flat surface's at normal incidence, and the colour is that of its mirror reflection in daylight. They and ε are means over polarisations. The film is free-standing and has that mean ε, and the sunlight is AM1.5G. The sphere is far smaller than the wavelength, and a value for a range is a mean over photon energy. The dip is the lowest clear local minimum from 390 to 750 nm, and its place is only rough.", "The lowest plasmon is taken as the first energy at which ε₁ rises through zero with an ε₂ under 2, or under 5 if that zero is sharp. The strongest peak of energy loss can lie far higher. Over 8 eV ε₁ often grazes zero, so the plasmon can be many eV wide, and another zero could have counted. Its energy hasn't been tested against measurement."], "values": {"unscreened_plasma_energy_of_free_electrons_eV": 2.23, "least_unscreened_plasma_energy_over_polarisations_eV": 2.13, "polarisation_of_plasmon_and_onset": "none, as they are those of the mean ε", "lowest_plasmon_eV": 15.92, "interband_onset_eV": null, "reflectance_percent": {"450 nm": 37, "550 nm": 40, "633 nm": 38, "650 nm": 37}, "permittivity_at_633_nm": {"ε1": 11, "ε2": 10}, "dip_in_reflectance": {"wavelength_nm": 720, "reflectance_percent": 35}, "interband_ε2": {"0.5 eV": 4.1, "0.75 eV": 3.4, "1 eV": 7.9, "1.25 eV": 12, "1.5 eV": 11, "2 eV": 11, "3 eV": 9.7, "5 eV": 9.5}, "colour_CIELAB": {"L*": 69, "a*": -1, "b*": 3, "C*": 3}, "sunlight_absorbed_by_an_opaque_piece_percent": 62, "daylight_through_a_10_nm_film_percent": 35, "width_of_hyperbolic_range_eV": 0.0, "absorption_of_a_small_sphere_in_water_um2_per_um3": {"400 to 700 nm": 12, "700 to 1350 nm": 4.9}, "mean_interband_ε2_from_800_to_2500_nm": 7.8}, "structure": {"cell": {"a": 4.176, "c": 10.346}, "sites": [["Y", "1a", 0, 0, 0], ["Y", "2d", "1/3", "2/3", 0.3179], ["Sb", "1b", 0, 0, 0.5], ["As", "2d", "1/3", "2/3", 0.8397]], "relaxed_in": "r²SCAN+rVV10", "starting_structure": "a calculated one from the Open Quantum Materials Database"}, "ground_state": {"method": "r²SCAN+rVV10", "program": "dft", "energy_above_hull_meV_per_atom": 18, "magnetic_order": "none"}, "notes_on_the_results": {"notes": ["The free electrons' plasma energy is 2.23 eV (2.3 across c and 2.1 along c). The mean ε₁ first rises through zero at 0.55 eV, but with an ε₂ of 6.1 that is too damped to count as a plasmon. The lowest zero that is sharp, or has little loss, is the plasmon at 15.92 eV.", "Up to 8 eV, the mean ε₂ of the transitions between bands has local peaks of 12 at 1.3 eV, 12 at 2.2 eV and 7.6 at 7.5 eV. It is already over 1 at 0.3 eV, the lowest energy that is looked at, so no onset is given. A clear window, in which it stays under 1 just above the plasmon, is looked for only where the plasmon lies under 5 eV.", "The absorption of a small sphere of it in water has no strong, clear peak between 0.5 and 5 eV, but rises to 44 μm² per μm³ by 5 eV. The sphere's plasmon needs ε₁ near −3.5 and a small ε₂.", "From 5.37 eV to 5.47 eV, ε₁ is negative for one polarisation and positive for another. But to count as hyperbolic it has to be larger in size than ε₂ in both, and no such range is 0.05 eV wide. Within that stretch it comes nearest at 5.41 eV, where ε is 0.34 + 9.3i across c and −0.39 + 10i along c."]}, "run_times": {"this_property": ["r²SCAN+rVV10 single point with independent-particle optics (6 atoms, 540 k-points, 99 bands, k·p interpolation between the k-points): 49 s on 4 vCPUs (AMD EPYC)."]}}